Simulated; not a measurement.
{"formula": "Mg3BN3", "space_group": "P6_3/mmc", "property": "phonon-limited carrier mobility", "of": {"carriers": "electrons"}, "method": {"name": "An attempt at the iterated Boltzmann equation with all phonons and electron–phonon matrix elements in PBEsol at the structure given, dipoles and quadrupoles included, on bands that our own script fitted to HSE06's, without spin–orbit coupling", "program": "ABINIT 10.8.3, and our DFT code for HSE06's bands", "known_error": "In our tests it found imaginary phonons in several crystals that exist at 300 K, among them halides of silver and thallium, and cubic perovskites."}, "notes": ["The remaining notes are on the crystal's structure and ground state.", "The gap in r²SCAN is typically 20 to 30% too narrow, by our tests."], "caution": "Some of these results are doubtful; see the notes after them.", "values": {"drift_mobility_300K_cm2_per_V_s": null}, "structure": {"cell": {"a": 3.535, "c": 16.005}, "sites": [["Mg", "2b", 0, 0, 0.25], ["Mg", "4f", "1/3", "2/3", 0.1227], ["B", "2a", 0, 0, 0], ["N", "2c", "1/3", "2/3", 0.25], ["N", "4e", 0, 0, 0.0837]], "relaxed_in": "r²SCAN", "starting_structure": "a measured one from the Crystallography Open Database"}, "ground_state": {"method": "r²SCAN", "program": "our DFT code", "energy_above_hull_meV_per_atom": 16, "magnetic_order": "none"}, "notes_on_the_results": {"notes": ["No value is given, since the crystal has imaginary phonons in PBEsol at this structure, which wasn't relaxed in PBEsol. The crystal may distort, or be held by its atoms' own motion, or PBEsol may be wrong at this structure.", "The run's numbers follow all the same, and may be far off. Its mobility at 300 K came out at 170 cm²/(V s) as a mean over directions, with 200 in the basal plane and 100 along c. The imaginary phonons, which reach about 7.6i meV, are left out of the scattering. Real phonons near zero energy scatter too strongly, since nothing here stiffens them as the atoms' own motion would at 300 K.", "The electrons lie in one valley at Γ.", "Averaged over the electrons at 300 K, their conductivity mass is 0.36 mₑ as a mean over directions and their density-of-states mass 0.36 mₑ. The mobility and that conductivity mass imply that they lose their momentum every 34 fs.", "With PBEsol's gap widened by 1.18 eV to HSE06's, the electronic permittivity is 3.7 as a mean over directions. The highest phonon has 230 meV.", "With a third as many wavevectors for the carriers, the mobility is 9% higher, so a finer mesh would probably lower it further.", "The remaining notes are on the crystal's structure and ground state.", "Only estimates put some other structures of this formula higher, so one may still be lower. They rest partly on a stored DFT result in our DFT code's r²SCAN+rVV10, shifted by a fit to the scale of our DFT code's r²SCAN, and partly on a structure that a learned potential relaxed, and DFT didn't."]}, "run_times": {"this_property": ["ABINIT, PBEsol search for band valleys with its ground state (14 atoms): 9.7 min on 32 vCPUs (AMD EPYC).", "ABINIT, PBEsol DFPT electron–phonon coupling with its ground state and iterative Boltzmann mobilities, completed despite an imaginary phonon (14 atoms, 50-point q-mesh, k-meshes up to 76×76×8 near the band edge): 3.7 h on 60 vCPUs (AMD EPYC)."]}}